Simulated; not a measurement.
{"formula": "ScGeTe4", "space_group": "Cmc2_1", "property": "electric field gradients and quadrupole couplings", "method": {"name": "r²SCAN+rVV10", "program": "dft", "known_error": "In our tests on 74 crystals, 83 quadrupole couplings of various elements lay typically 10% from the measured ones, and within 25% four times in five, though small ones can be far off."}, "notes": ["The gradients are for atoms at rest. Vzz is the tensor's principal value of largest size. A coupling is the size of eQVzz/h, for the isotope's tabulated quadrupole moment Q (Stone, IAEA, INDC(NDS)-0833, 2021). A site's number counts its element's sites in the structure's order.", "Spin–orbit coupling is left out, which can move the gradients at and beside Te. In our tests it moved some heavy elements' by next to nothing, and Bi's in Bi₂Se₃ by over half.", "At Ge, Te1, Te2, Te3 and Te4, a coarser mesh of k-points may change the gradient by up to a quarter, or by 0.04 × 10²¹ V/m² where it is small."], "structure": {"cell": {"a": 3.92, "b": 16.217, "c": 11.223}, "sites": [["Sc", "4a", 0, 0.158, 0], ["Ge", "4a", 0, 0.2724, 0.2126], ["Te", "4a", 0, 0.1163, 0.7419], ["Te", "4a", 0, 0.2145, 0.4358], ["Te", "4a", 0, 0.3994, 0.6977], ["Te", "4a", 0, 0.4813, 0.4872]], "relaxed_in": "r²SCAN+rVV10", "starting_structure": "a calculated one from the Alexandria database"}, "values": {"sites": {"Sc": {"Vzz_1e21_V_per_m2": -0.89, "asymmetry": 0.08, "Vzz_axis": "at 53° to its shortest bond (to Te)", "isotope": "45Sc", "quadrupole_coupling_size_MHz": 4.72, "highest_NQR_line_MHz": 1.01}, "Ge": {"Vzz_1e21_V_per_m2": -5.66, "asymmetry": 0.08, "isotope": "73Ge", "quadrupole_coupling_size_MHz": 26.8, "highest_NQR_line_MHz": 4.46}, "Te1": {"Vzz_1e21_V_per_m2": -38.7, "asymmetry": 0.03}, "Te2": {"Vzz_1e21_V_per_m2": 32.7, "asymmetry": 0.29}, "Te3": {"Vzz_1e21_V_per_m2": 50.4, "asymmetry": 0.2}, "Te4": {"Vzz_1e21_V_per_m2": 56.7, "asymmetry": 0.44}}}, "ground_state": {"method": "r²SCAN+rVV10", "program": "dft", "energy_above_hull_meV_per_atom": 52, "magnetic_order": "none"}, "notes_on_the_results": {"notes": ["Among the atoms of Sc, Vzz lies along 2 different directions."]}, "run_times": {"this_property": ["r²SCAN+rVV10 single point with electric field gradients, 2 runs (12 atoms): 21 s (270 k-points) and 61 s (640 k-points) on 16 vCPUs (AMD EPYC)."]}}